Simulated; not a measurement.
{"formula": "C13H13Cl3CuN4O2", "space_group": "P-1", "property": "relaxed structure and formation energy", "method": {"name": "r²SCAN+rVV10", "program": "dft", "known_error": "On molecular and organic crystals with hydrogen in our tests, none with a Hubbard U, it put 14 formation energies 0.1 eV per atom below their measured enthalpies, and made volumes 5% too small, on average. Its competing phases and elements may have used any of our builds. Put on one zero, their energies agreed within 0.13 meV per atom in nine of ten, but about one magnetic run in fifty ended in another state."}, "notes": ["The hull is built from a list of measured and predicted phases of these elements, in the same method. Most of those were relaxed by a learned potential and then loosely by DFT, which in a few left the potential's cell as it was.", "In our tests the cohesive energies of 22 transition metals missed by 0.4 eV per atom on average, and a compound carries its elements' errors in proportion.", "The formation energy leaves out zero-point energy, which matters with so much hydrogen, and in our tests those of compounds rich in N–H bonds lay 0.06 to 0.19 eV per atom below their measured enthalpies.", "The cohesive energy is relative to free atoms, and not to free molecules.", "An organic compound can lie far above the hull and still keep, since its bonds change only over high barriers.", "The groups are judged by their atoms' distances, and leave out bonds to metals.", "A label such as C1 counts that element's sites, in the structure's order.", "The formation energy is relative to fcc Cu, graphite, O₂ molecules, N₂ molecules, H₂ molecules and Cl₂ molecules.", "Our list of phases has no other structure of this formula, so none was compared.", "r²SCAN binds monovalent Cu in halides too weakly against divalent Cu and the metal, by 0.3 to 0.5 eV for each Cu atom in our tests against measurement. So it makes the real CuCl, CuBr and CuI unstable, and halides with less Cu too stable.", "Without a U, the gap in r²SCAN+rVV10 of a compound with moments on an open d shell can be several times too narrow.", "r²SCAN+rVV10 can choose the wrong magnetic order, or give one to a crystal that really has none."], "caution": "Some of these results are doubtful; see the notes after them.", "structure": {"cell": {"a": 8.703, "b": 9.149, "c": 9.712, "alpha": 80.85, "beta": 80.87, "gamma": 84.84}, "sites": [["Cu", "2i", 0.1971, 0.2522, 0.209], ["C", "2i", 0.0479, 0.5217, 0.8011], ["C", "2i", 0.0507, 0.2588, 0.8869], ["C", "2i", 0.093, 0.9059, 0.6599], ["C", "2i", 0.1069, 0.721, 0.0678], ["C", "2i", 0.1228, 0.6541, 0.7356], ["C", "2i", 0.1321, 0.3823, 0.8199], ["C", "2i", 0.1823, 0.5798, 0.091], ["C", "2i", 0.2524, 0.9124, 0.6106], ["C", "2i", 0.2845, 0.6521, 0.6886], ["C", "2i", 0.2946, 0.3825, 0.7694], ["C", "2i", 0.3497, 0.7857, 0.6259], ["C", "2i", 0.3661, 0.5108, 0.7081], ["C", "2i", 0.4567, 0.6765, 0.2921], ["O", "2i", 0.1265, 0.6437, 0.4136], ["O", "2i", 0.3481, -0.0023, 0.9066], ["N", "2i", 0.0302, 0.7806, 0.722], ["N", "2i", 0.107, 0.4618, 0.1548], ["N", "2i", 0.4082, 0.2682, 0.7668], ["N", "2i", 0.4792, 0.5304, 0.3294], ["H", "2i", 0.0182, 0.6732, 0.445], ["H", "2i", 0.0133, 1.0039, 0.6508], ["H", "2i", 0.1116, 0.15, 0.9022], ["H", "2i", 0.1346, 0.5364, 0.4381], ["H", "2i", 0.1741, 0.8129, 0.0141], ["H", "2i", 0.2956, 0.0184, 0.5609], ["H", "2i", 0.3062, 0.5604, 0.0563], ["H", "2i", 0.3365, 0.0018, 1.0079], ["H", "2i", 0.3449, 0.7376, 0.3081], ["H", "2i", 0.3944, 0.1577, 0.8152], ["H", "2i", 0.426, 0.916, 0.8905], ["H", "2i", 0.3923, 0.4594, 0.3732], ["H", "2i", 0.4744, 0.7878, 0.591], ["Cl", "2i", 0.2316, 0.3004, 0.4607], ["Cl", "2i", 0.2648, 0.0055, 0.2302], ["Cl", "2i", 0.4381, 0.3026, 0.0936]], "relaxed_in": "r²SCAN+rVV10", "before_relaxation": {"source": "a measured one from the Crystallography Open Database", "space_group": "P-1", "cell": {"a": 8.8, "b": 9.333, "c": 9.937, "alpha": 80.1, "beta": 80.4, "gamma": 84.1}, "sites": [["Cu", "2i", 0.2034, 0.2488, 0.2116], ["C", "2i", 0.045, 0.5246, 0.8008], ["C", "2i", 0.049, 0.2649, 0.8842], ["C", "2i", 0.0889, 0.9065, 0.6604], ["C", "2i", 0.1076, 0.7141, 0.0702], ["C", "2i", 0.1198, 0.6575, 0.7342], ["C", "2i", 0.1294, 0.388, 0.8185], ["C", "2i", 0.1845, 0.5752, 0.0926], ["C", "2i", 0.2473, 0.9121, 0.6111], ["C", "2i", 0.2803, 0.6544, 0.6885], ["C", "2i", 0.2929, 0.387, 0.7685], ["C", "2i", 0.3439, 0.7879, 0.626], ["C", "2i", 0.3626, 0.5146, 0.7081], ["C", "2i", 0.4589, 0.6701, 0.2905], ["O", "2i", 0.1241, 0.6415, 0.4152], ["O", "2i", 0.3445, 0.0031, 0.9056], ["N", "2i", 0.0254, 0.782, 0.7213], ["N", "2i", 0.1103, 0.4575, 0.1558], ["N", "2i", 0.4064, 0.2749, 0.7662], ["N", "2i", 0.4823, 0.527, 0.3277], ["H", "2i", 0.0016, 0.6748, 0.4309], ["H", "2i", 0.0238, 0.9941, 0.6503], ["H", "2i", 0.1013, 0.1704, 0.8967], ["H", "2i", 0.1448, 0.5297, 0.4604], ["H", "2i", 0.1635, 0.7946, 0.0233], ["H", "2i", 0.2875, 0.0021, 0.5675], ["H", "2i", 0.2926, 0.5639, 0.062], ["H", "2i", 0.34, 0.01, 0.995], ["H", "2i", 0.36, 0.729, 0.304], ["H", "2i", 0.402, 0.199, 0.797], ["H", "2i", 0.427, 0.939, 0.903], ["H", "2i", 0.432, 0.475, 0.367], ["H", "2i", 0.4518, 0.7909, 0.5949], ["Cl", "2i", 0.2357, 0.3009, 0.4573], ["Cl", "2i", 0.2691, 0.0039, 0.2299], ["Cl", "2i", 0.4418, 0.2996, 0.0941]]}}, "values": {"formation_energy_eV_per_atom": -0.314, "energy_above_hull_meV_per_atom": 175, "cohesive_energy_eV_per_atom": 4.86, "band_gap_eV": 1.58, "gap_is_direct": false, "least_direct_gap_eV": 1.6, "density_g_per_cm3": 1.89, "volume_Å3_per_atom": 10.45, "magnetic_order": "antiferromagnetic", "kind_of_order_is_decided_in_this_method": false, "net_moment_μB_per_formula_unit": 0.0, "covalent_groups_of_non_metals_per_formula_unit": {"C13H9N4": 1, "H2O": 2}, "dimensions_of_bonding": 0, "is_polar": false, "nearest_neighbours_Å": {"O–H": 0.97, "N–H": 1.04, "C–H": 1.08, "C–N": 1.33, "C–C": 1.38, "Cu–N": 2.02, "H–Cl": 2.1}, "neighbours": {"Cu": "2 N at 2.02 and 2.03 Å (81° apart) and 3 Cl (2 at 2.27 and 1 at 2.62 Å) [CuN₂Cl₃ square pyramid]", "C1, C5, C10 and C12": "1 N at 1.35 to 1.37 Å and 2 C at 1.38 to 1.44 Å", "C2, C4, C8 and C11": "1 H at 1.08 to 1.09 Å and 2 C at 1.38 to 1.40 Å (C–C–C 119 to 120°)", "C3 and C7": "1 H at 1.08 Å, 1 N at 1.33 Å and 1 C at 1.40 Å (N–C–C 122°)", "C6 and C9": "3 C at 1.40 to 1.42 Å", "C13": "1 H at 1.08 Å and 2 N at 1.33 Å (N–C–N 109°)", "O1 and O2": "2 H at 0.97 to 0.98 Å (105° apart)", "N1 and N2": "2 C at 1.33 to 1.35 Å (119° apart) and 1 Cu at 2.02 to 2.03 Å", "N3 and N4": "1 H at 1.04 to 1.05 Å and 2 C at 1.33 to 1.37 Å (C–N–C 109°)", "H1, H4, H8 and H11": "1 O at 0.97 to 0.98 Å, facing 1 Cl at 2.16 to 2.24 Å (O–H···Cl 162 to 170°)", "H2, H3, H5, H6, H7, H9 and H13": "1 C at 1.08 to 1.09 Å", "H10": "1 N at 1.05 Å, facing 1 O at 1.63 Å (N–H···O 170°)", "H12": "1 N at 1.04 Å, facing 1 Cl at 2.10 Å (N–H···Cl 175°)", "Cl1": "1 H at 2.10 Å (bonded to another atom) and 1 Cu at 2.62 Å", "Cl2 and Cl3": "1 H at 2.16 to 2.23 Å (bonded to another atom) and 1 Cu at 2.27 Å"}, "shortest_distances_of_other_pairs_Å": {"Cu–C": 2.83}, "lowest_mixture_of_other_formulas": [{"formula": "NH4Cl", "space_group": "P-43m", "share_of_atoms": 0.5, "formation_energy_eV_per_atom": -0.706, "structure_is_from": "the Materials Project"}, {"formula": "C", "share_of_atoms": 0.319}, {"formula": "C3H3O3N3", "space_group": "C2/c", "share_of_atoms": 0.111, "formation_energy_eV_per_atom": -0.711, "structure_is_from": "the Materials Project"}, {"formula": "CO2", "space_group": "Pa-3", "share_of_atoms": 0.042, "formation_energy_eV_per_atom": -1.384, "structure_is_from": "the Materials Project"}, {"formula": "Cu", "share_of_atoms": 0.028}], "energy_above_that_mixture_meV_per_atom": 175}, "measured": ["The calculation began from the structure of COD 4503223 (Stephenson et al., Crystal Growth & Design, 2008, doi:10.1021/cg700820d)."], "notes_on_the_results": {"notes": ["DFT reaches this structure both by itself and after a learned potential has taken the relaxation's first steps. No distortion of lower symmetry was looked for, except any that an order of spins or orbitals brings, so the crystal may be unstable against one.", "The lowest orders that were compared lie within 1 meV per magnetic atom of each other, so in this method the crystal would order only below about 10 K, if at all, unless other pairs of spins couple more strongly.", "The strongest bonds, judged by their lengths, form separate CuC₁₃N₄H₉Cl₃ and H₂O groups, and the shortest contact between those is O–H at 1.63 Å. Between atoms other than H it is O–N at 2.68 Å.", "The magnetic order is undecided, since the lowest states are too close to rank with confidence.", "The band gap is indirect, from a point near k = (−0.3, 0.37, 0.45) to the zone-boundary point k = (0, 0, 0.5). The least direct gap lies at the zone-boundary point k = (0.5, 0.5, 0.5). Here k is in the reciprocal axes of the conventional cell."]}, "run_times": {"relaxation_and_ground_state": ["The learned potential PET-MAD, first guess at the structure, which DFT may not use (72 atoms): 49 s on 4 vCPUs (AMD EPYC).", "r²SCAN+rVV10 single point, 25 runs: from 7 s (72 atoms, 12 k-points, spin-polarised, light settings) to 46 s (72 atoms, 18 k-points, spin-polarised) on 16 vCPUs, summing to 9.0 min.", "r²SCAN+rVV10 relaxation, 5 runs (72 atoms, spin-polarised): from 41 s (18 k-points, 2 steps) to 2.2 min (18 k-points, 11 steps) on 16 vCPUs, summing to 6.4 min.", "r²SCAN+rVV10 single point with band energies, 2 runs (72 atoms, 60 k-points, spin-polarised): 3.4 min (bands at 51 k-points) and 5.2 min (bands at 70 k-points) on 16 vCPUs (Intel Xeon).", "Together these used 6.5 vCPU-hours."]}}